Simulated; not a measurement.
{"formula": "SrGe5Br12", "space_group": "C2/m", "property": "refractive index and optical absorption", "method": {"name": "r²SCAN+rVV10 by independent particles, moved to HSE06's gap, without excitons, local fields, phonons or spin–orbit coupling", "program": "dft", "known_error": "In our tests on 54 crystals with direct gaps over 1.2 eV, it missed the refractive index measured below the gap by 3% on average, while Abbe numbers were about a quarter too high, and absorption near the edge was often only half the measured."}, "notes": ["Local fields would lower the index and the absorption most for light polarised perpendicular to its layers. In our tests on four layered semiconductors, that index less the one within the layers was 0.2 to 0.6 too high, so a large birefringence may be half the real one, and a small one many times too small or of the wrong sign.", "The onsets share the error of HSE06's gap. In our tests on 31 oxides and halides of Zn, Cd, Ga, In, Ge, Sn or Sb, HSE06's gap was nearly always narrower than the measured one, by 0.55 eV on average.", "The remaining notes are on the crystal's structure and ground state.", "The gap of a halide in r²SCAN+rVV10 is typically 25 to 35% too narrow, by our tests."], "structure": {"cell": {"a": 7.063, "b": 12.235, "c": 12.833, "beta": 100.57}, "sites": [["Sr", "2a", 0, 0, 0], ["Ge", "2d", 0, 0.5, 0.5], ["Ge", "4g", 0, 0.3333, 0], ["Ge", "4h", 0, 0.167, 0.5], ["Br", "4i", 0.1256, 0, 0.3742], ["Br", "4i", 0.3129, 0, 0.8694], ["Br", "8j", 0.125, 0.3329, 0.3764], ["Br", "8j", 0.2217, 0.1783, 0.1305]], "relaxed_in": "r²SCAN+rVV10", "starting_structure": "a calculated one from the Alexandria database"}, "values": {"refractive_index_at_long_wavelengths": 2.31, "electronic_permittivity": 5.32, "refractive_index_at_589_nm": 2.44, "refractive_index_at_589_nm_by_polarisation": {"perpendicular to the ab plane": 2.38, "along b": 2.48, "along a": 2.48}, "birefringence_at_long_wavelengths": 0.084, "birefringence_at_589_nm": 0.101, "abbe_number": 13, "onset_of_direct_absorption_at_1_per_μm_eV": 3.42, "onset_above_band_gap_eV": 0.48, "onset_of_direct_absorption_at_10_per_μm_eV": 3.98, "direct_absorption_at_589_nm_per_μm": 0, "efficiency_of_an_ideal_solar_cell_0.5_μm_thick_by_direct_absorption_percent": 2.6}, "ground_state": {"method": "r²SCAN+rVV10", "program": "dft", "energy_above_hull_meV_per_atom": 31, "magnetic_order": "none"}, "notes_on_the_results": {"notes": ["Every transition is moved up by 0.52 eV, which makes the least direct gap 2.94 eV, as in HSE06. That is also its band gap. The calculated cell is nearly 3 copies of a smaller one, whose bands it folds together, so the least direct gap here may be an indirect gap of that smaller cell.", "The transition across r²SCAN+rVV10's least direct gap, at Γ in this cell's folded zone, is weak: its Kane energy 2|p|²/m is 0.35 eV, as a mean over polarisations. The first transition at that point whose mean Kane energy is 1 eV or more lies 1.17 eV higher.", "Direct absorption that is under 1 per μm, but can still matter in a thick piece, begins at the least direct gap of 2.94 eV.", "Some polarisation reaches 1 per μm at 3.01 eV, and at 3.62 eV all of them do, a spread of 0.61 eV. The first polarisation lies perpendicular to the ab plane and the last along b, 90° apart.", "Up to 10 eV, the mean ε₂, smoothed by 0.1 eV, has a peak of 12 at 5.7 eV.", "Sunlight (AM1.5G) offers 2.2 mA/cm² above the band gap of 2.94 eV, of which a film 500 nm thick on a mirror, with no reflection at its front, absorbs 1.1. With only the radiative loss of a perfect absorber with that gap, a film's efficiency would be 2.6%."]}, "run_times": {"this_property": ["HSE06 single point with band energies (18 atoms, 24 k-points, bands at 4 k-points): 33 s on 32 vCPUs (Intel Xeon).", "r²SCAN+rVV10 single point with independent-particle optics (18 atoms, 40 k-points, 20-point k-mesh for the optics, 183 bands, k·p interpolation between the k-points): 64 s on 16 vCPUs (Intel Xeon).", "r²SCAN+rVV10 single point with independent-particle optics (18 atoms, 40 k-points, 1 k-point for the optics, 40 empty bands): 24 s on 16 vCPUs (Intel Xeon).", "Together these used 41 vCPU-minutes."]}}